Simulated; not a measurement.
{"step": "SiHCl3* → SiCl3* + H*", "face": "TiSi(210)", "about": "Part of a network of reactions for the thermal atomic layer deposition of TiSi on itself. The slab was cut from the crystal at rev-vdW-DF2's lattice (a = 6.520, b = 3.632, c = 4.994 Å), and is 8.2 Å thick, with its lowest 56% of atoms held and Si outermost. In rev-vdW-DF2 it had the lowest surface energy of 38 endings of 9 low-index faces that aren't polar, each in its smallest cell, at chemical potentials midway between those of the film's equilibria with its two neighbouring solids. In rev-vdW-DF2's tests of this slab with Cl, CO and an adatom, a finer k-mesh than the energies' moved an energy of adsorption by up to 0.005 eV (0.3%), a wider cell (where the site was the same) by 0.006 eV (0.4%), and more held layers by 0.03 eV (1.6%), where the percentages are of those energies' mean size.", "method": "Plane-wave PAW DFT in our DFT code. rev-vdW-DF2 made the structures and vibrations, from starts that learned potentials proposed, and r²SCAN+rVV10, optB88-vdW and RPBE are single points on those structures. optB88-vdW is close kin to rev-vdW-DF2, so their agreement shows little, and RPBE has no dispersion, so it binds large fragments too weakly. A star marks what is adsorbed. Each fragment is alone in its cell on a clean face, where a film that grows is crowded and rough. Energies are electronic, with no zero-point energy unless they say so. The slab is Ti32Si32, with its lowest 36 atoms held, in a cell of 0.97 nm² by 25 Å, with a dipole correction. Its k-mesh is 2×2 shifted for structures and 3×3 shifted for energies, which are extrapolated from a Gaussian smearing of 0.2 eV. Each energy had a search for lower electronic states. rev-vdW-DF2's also tested for a magnet, and the other methods have spin only where it found one. Wavenumbers are with the slab held still, so by the reduced mass the stretch of a bond to one of its atoms is too low, by up to about half where that atom is much the lighter. Reactants and products are each at their lowest found, and apart, from runs that aren't among those timed here. For a metal complex that any cycle doses, a whole silane, H2, O2, O3 and N2O, that is only among the forms in which it lands from the gas. Free molecules and solids were relaxed in rev-vdW-DF2 too, in cells and meshes of their own, and each method has one cutoff for them and the slab. Atoms count as bonded within 1.22 times the sum of their covalent radii plus 0.1 Å, and hollows of different stacking aren't told apart.", "search": "The learned potential PET-MAD began 18 scans and 40 guesses with the bonds half made, and refined the lowest, which it also tried at 24 other places. Another learned potential climbed from 32 copies of the lowest tops. DFT tried 2 of the lowest paths, and a lower one may exist. Moves between sites and conformers are taken to be faster than the step. One calculator jumped between all these structures, which is the likely cause of any warning on its trajectory's energy.", "known_errors": ["Against 15 barriers of small molecules on Ru, Rh, Ir and NiAl, derived from measurements (three are those of functionals that match molecular beams, one of them RPBE), the mean absolute error was 0.41 eV (46% of the mean size) in rev-vdW-DF2, 0.50 (55%) in r²SCAN+rVV10, 0.35 (39%) in optB88-vdW and 0.16 (18%) in RPBE. On average rev-vdW-DF2 put the 7 from the gas 0.56 eV (77%) too low, the 5 splittings on the surface 0.29 eV (31%) too low and the 3 recombinations 0.28 eV (22%) too high. In rev-vdW-DF2, 29 differences between them of over 0.2 eV (0.87 on average) were 58% off, and 86% had the right sign. So rev-vdW-DF2 missed our pass mark (0.2 eV and 25%, with differences under 50% off and 85% right in sign). RPBE met it. Trends between faces are barely tested. No measured case had a halogen, a precursor or a large ligand, or was on Mo or a silicide.", "A random 162 steps were searched again on PET-MAD alone, about three times as hard and from another seed. In rev-vdW-DF2 its top was over 0.1 eV lower (about 14% of a typical barrier) in 24, and that much higher in 11. Only 10 of the lower ones were converged saddles that lead to the products, and those were at most 0.5 eV lower.", "As a test of the program alone, VASP made r²SCAN+rVV10 single points on the same structures for 1099 steps of smaller fragments without spin. Its barriers differed from our DFT code's by a mean 0.004 eV (0.6% of their mean size), and by at most 0.03."], "outcome": "The top is a saddle that was converged on DFT's forces, with a negative curvature along its mode. DFT relaxations from its two sides gave the structures before and after it. Those could stop at 0.05 eV/Å, so either may be a shelf and no true minimum.", "top_above_the_reactants_eV": {"rev-vdW-DF2": 0.02, "r²SCAN+rVV10": 0.03, "optB88-vdW": 0.02, "RPBE": 0.03, "range": "0.01 eV, of values near zero (0.01 eV without RPBE)"}, "top_above_the_free_molecule_eV": {"rev-vdW-DF2": -1.43, "r²SCAN+rVV10": -1.36, "optB88-vdW": -1.38, "RPBE": -0.18, "range": "1.25 eV, 115% of their mean size (0.07 eV without RPBE)", "signs": "agree"}, "reaction_energy_eV": {"rev-vdW-DF2": -0.38, "r²SCAN+rVV10": -0.33, "optB88-vdW": -0.41, "RPBE": -0.35, "range": "0.08 eV, 22% of their mean size (0.08 eV without RPBE)", "signs": "agree"}, "rates": {"about": "By transition-state theory, at kT/h over the highest in free energy of the top and the two sides, with no tunnelling, diffusion or count of equivalent paths. Where two fragments meet, a constant is per site, and is to be multiplied by both coverages. The adsorbate's atoms vibrate harmonically on a rigid slab, with imaginary modes and those under 50 cm⁻¹ raised to that, which understates the entropy of what is loosely bound.", "°C": [200, 300, 400], "forward": {"rev-vdW-DF2_zero_point_change_to_the_top_eV": -0.05, "rev-vdW-DF2_prefactor_over_the_top_at_300_°C_per_s": "4.3e+12", "log10_rate_constant_per_s": {"rev-vdW-DF2": [12.9, 12.9, 12.9], "r²SCAN+rVV10": [12.9, 12.9, 12.9], "optB88-vdW": [12.9, 12.9, 12.9], "RPBE": [12.8, 12.8, 12.8], "range": [0.1, 0.1, 0.1], "range_without_RPBE": [0.0, 0.0, 0.0]}}, "backward": {"rev-vdW-DF2_zero_point_change_to_the_top_eV": -0.03, "rev-vdW-DF2_prefactor_over_the_top_at_300_°C_per_s": "3.8e+12", "log10_rate_constant_per_s": {"rev-vdW-DF2": [8.6, 9.3, 9.8], "r²SCAN+rVV10": [9.0, 9.7, 10.2], "optB88-vdW": [8.3, 9.1, 9.6], "RPBE": [8.8, 9.5, 10.0], "range": [0.7, 0.6, 0.6], "range_without_RPBE": [0.7, 0.6, 0.6]}}, "from_the_gas": {"about": "Of an ideal gas that is trapped at every collision, and then either leaves or takes this step, on 15 sites a nm².", "collisions_per_site_and_s_at_10_Pa": [6900.0, 6300.0, 5800.0], "log10_chance_per_collision": {"rev-vdW-DF2": [0.0, 0.0, 0.0], "r²SCAN+rVV10": [0.0, 0.0, 0.0], "optB88-vdW": [0.0, 0.0, 0.0], "RPBE": [-2.1, -2.4, -2.5], "range": [2.1, 2.4, 2.5], "range_without_RPBE": [0.0, 0.0, 0.0]}}}, "in_rev-vdW-DF2": {"apart": {"SiHCl3*": "Cl to 1 Ti (×2); Si to 1 Si and 2 Ti; H to 1 Ti", "SiCl3*": "Cl to 1 Ti (×2); Si to 1 Ti", "H*": "H to 1 Si and 2 Ti"}, "along_the_path": {"before": {"eV_against_the_top_on_the_structures_mesh": -0.02, "parting_Si2–H3_Å": 1.68, "bonded": "Cl to 1 Ti (×2); Si to 1 Si and 2 Ti; H to 1 Ti"}, "top": {"eV_against_the_top_on_the_structures_mesh": 0.0, "parting_Si2–H3_Å": 1.83, "bonded": "Cl to 1 Ti (×2); Si to 2 Ti; H to 1 Si and 1 Ti"}, "after": {"eV_against_the_top_on_the_structures_mesh": -0.06, "parting_Si2–H3_Å": 2.15, "bonded": "Cl to 1 Ti (×2); Si to 1 Ti; H to 1 Si and 2 Ti"}}, "at_the_top": {"bonds_to_the_slab_Å": {"Cl1–Ti(s)": [2.62], "Si2–Ti(s)": [2.49, 3.13], "H3–Ti(s)": [1.84], "H3–Si(s)": [1.85], "Cl5–Ti(s)": [2.58]}, "own_bonds_Å": {"Cl1–Si2": 2.27, "Si2–H3": 1.83, "Si2–Cl4": 2.09, "Si2–Cl5": 2.23}, "bader_charge_e": -1.02, "bader_charges_e": {"Cl1": -0.7, "Si2": 1.56, "H3": -0.45, "Cl4": -0.73, "Cl5": -0.7}, "work_function_eV": {"clean": 4.59, "with_it": 5.02}, "d_band_centre_of_the_bonded_atoms_when_clean_eV": 1.03, "largest_move_of_a_slab_atom_Å": 0.18, "wavenumbers_cm-1": "117i 63 74 95 111 152 164 176 203 234 320 371 490 760 1366", "structure_Å": "Cl1 0.00 0.00 2.16; Si2 2.00 -0.90 1.59; H3 2.05 0.70 0.70; Cl4 3.16 -0.30 3.22; Cl5 1.59 -2.99 2.26; Ti(s) -0.42 0.97 -0.24; Ti(s) 2.47 -0.31 -0.78; Ti(s) 1.87 -3.41 -0.27; Si(s) 1.78 2.36 -0.08"}}, "run_times": ["a search for a fragment's poses with the learned potential PET-MAD (69 atoms): 523 s on 16 vCPUs (Intel Xeon).", "a search for a step's saddles with the learned potential PET-MAD (69 atoms): 379 s on 16 vCPUs (Intel Xeon).", "rev-vdW-DF2 search for a saddle and its ends in our DFT code, with the learned potential PET-MAD choosing the steps (69 atoms): 195 s on 16 vCPUs (AMD EPYC).", "rev-vdW-DF2 relaxation of a slab in our DFT code (64 atoms): 52 s on 16 vCPUs (Intel Xeon).", "rev-vdW-DF2 single point on a slab in our DFT code, with a search for lower electronic states, 3 runs (64 to 69 atoms): 60 to 227 s each on 16 vCPUs (AMD EPYC, Intel Xeon).", "r²SCAN+rVV10 single point on a slab in our DFT code, with a search for lower electronic states, 2 runs (64 to 69 atoms): 114 to 346 s each on 16 vCPUs (AMD EPYC, Intel Xeon).", "optB88-vdW single point on a slab in our DFT code, with a search for lower electronic states, 2 runs (64 to 69 atoms): 32 to 72 s each on 16 vCPUs (AMD EPYC, Intel Xeon).", "RPBE single point on a slab in our DFT code, with a search for lower electronic states, 2 runs (64 to 69 atoms): 32 to 59 s each on 16 vCPUs (Intel Xeon).", "searches for saddles and their ends with a learned potential, and not DFT (69 atoms): 19 s on one shared H100.", "rev-vdW-DF2 force constants of an adsorbate by finite differences in our DFT code (69 atoms): 404 s on 16 vCPUs (AMD EPYC)."]}